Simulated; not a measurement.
{"formula": "Li2SnCl6", "space_group": "P-31m", "property": "one free layer's structure and bands, and the energy to peel it off the crystal", "method": {"name": "r²SCAN+rVV10, with HSE06 for the gap that is marked so", "program": "dft", "known_error": "In our tests its exfoliation energies lay within the wide scatter of measurements for three crystals and 35% under the one measurement for a fourth, the gaps of 11 monolayers were on average a fifth narrower than tunnelling spectra give on a substrate (which itself narrows them), and the ionisation energies of three dichalcogenides were within 0.15 eV of the usual values on a substrate, so that with the narrow gaps their affinities came out 0.4 to 0.6 eV too large, while wide-gap BN's ionisation energy was 1.5 eV too small. Those tests were all without HSE06."}, "notes": ["The layer's other figures leave out spin–orbit coupling.", "The shortest contact between the crystal's layers is Cl–Cl.", "The layer was relaxed with about 14 Å of vacuum between its images, keeping its symmetry, and wasn't tested for distortions or unstable vibrations. Its cell is converged to about 0.3% by its stress, with any steps made between relaxations in fixed cells.", "The space group and the ground state are the bulk crystal's, as are the sizes of the errors in the later notes, though their warnings about the method hold for the layer too.", "The remaining notes are on the crystal's structure and ground state.", "The gap of a halide in r²SCAN+rVV10 is typically 25 to 35% too narrow, by our tests."], "caution": "Some of these results are doubtful; see the notes after them.", "values": {"exfoliation_energy_meV_per_Å2": 10.6, "exfoliation_energy_meV_per_atom": 40, "exfoliation_energy_from_a_better_stacking_meV_per_Å2": 11.2, "layer_band_gap_eV": 3.9, "layer_gap_is_direct": true, "layer_valence_top_at": "K", "layer_conduction_bottom_at": "K", "layer_band_gap_hse06_eV": 4.79, "layer_band_gap_with_spin_orbit_eV": 3.89, "layer_ionisation_energy_eV": 8.49, "layer_electron_affinity_eV": 4.6, "layer_magnetic_order": "none", "layer_thickness_between_outermost_nuclei_Å": 2.78, "layer_strain_when_freed_percent": 0.2, "layer_spacing_in_the_crystal_Å": 5.9, "shortest_contact_between_layers_Å": 3.72}, "structure": {"free_layer": {"layer_group_in_its_standard_setting": "p-31m", "cell": {"a": 6.291, "b": 6.291, "gamma": 120.0}, "columns": ["element", "x", "y", "height_Å"], "atoms": [["Li", 0.3333, 0.6667, 0.0], ["Li", 0.6667, 0.3333, 0.0], ["Sn", 0.0, 0.0, 0.0], ["Cl", 0.0, 0.3204, -1.391], ["Cl", 0.3204, 0.0, -1.391], ["Cl", 0.6796, 0.6796, -1.391], ["Cl", 0.0, 0.6796, 1.391], ["Cl", 0.3204, 0.3204, 1.391], ["Cl", 0.6796, 0.0, 1.391]], "relaxed_in": "r²SCAN+rVV10"}, "bulk_crystal": {"cell": {"a": 6.278, "c": 5.898}, "sites": [["Li", "2c", "1/3", "2/3", 0], ["Sn", "1a", 0, 0, 0], ["Cl", "6k", 0.3216, 0, 0.2353]], "relaxed_in": "r²SCAN+rVV10", "starting_structure": "a calculated one, made by putting other elements into a structure from the Materials Project or the Crystallography Open Database and relaxing it with the learned potential PET-OMat"}}, "ground_state": {"method": "r²SCAN+rVV10", "program": "dft", "energy_above_hull_meV_per_atom": 0, "magnetic_order": "none"}, "notes_on_the_results": {"notes": ["By an estimate from runs of rigid layers, the crystal would gain 0.6 meV/Å² by sliding its layers to another stacking.", "Where the edges lie is less sure than the gap, since other valleys may come close.", "In HSE06, by the DFT code, at the same positions and without spin–orbit coupling, the layer's gap is 4.79 eV, direct or nearly so. The crystal's gap in HSE06 is 4.32 eV.", "In the DFT code's r²SCAN+rVV10, the layer's gap is 3.89 eV with spin–orbit coupling and 3.90 eV without."]}, "run_times": {"this_property": ["r²SCAN+rVV10 single point, 10 runs (9 atoms): from 5 s (80 k-points) to 10 s (16 k-points, cell with vacuum) on 4 vCPUs (AMD EPYC), summing to 75 s.", "r²SCAN+rVV10 relaxation in a fixed cell, 3 runs (9 atoms, 16 k-points, cell with vacuum, 4 steps): 7 to 9 s each on 4 vCPUs (AMD EPYC), summing to 23 s.", "r²SCAN+rVV10 single point with band energies, 4 runs (9 atoms, 16 k-points, cell with vacuum): from 8 s to 13 s (both of those: bands at 14 k-points) on 4 vCPUs (AMD EPYC), summing to 40 s.", "HSE06 single point with band energies, 2 runs (9 atoms): 9 s (36 k-points, bands at 3 k-points) and 16 s (12 k-points, bands at 4 k-points, cell with vacuum) on 16 vCPUs (AMD EPYC).", "r²SCAN+rVV10+SOC single point with band energies (9 atoms, 12 k-points, bands at 9 k-points, cell with vacuum): 10 s on 16 vCPUs (AMD EPYC).", "Together these used 19 vCPU-minutes."]}}